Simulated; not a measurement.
{"formula": "Ca3Ge2As4", "space_group": "P2_1/c", "property": "point defect", "of": {"defect": "Te on As's site", "site": ["As", "4e", 0.0027, 0.5595, 0.7453]}, "method": {"name": "HSE06 supercell at one k-point, with the atoms held where r²SCAN left them after a search in PBEsol, and corrected for its size", "program": "VASP 6.6.1, with our DFT code for the band gap and the permittivities, and pydefect 0.10.1 for the correction"}, "notes": ["Only the nearest neighbours are listed, so longer bonds may be left out."], "caution": "Some of these results are doubtful; see the notes after them.", "structure": {"cell": {"a": 7.311, "b": 17.932, "c": 7.271, "beta": 111.66}, "sites": [["Ca", "4e", 0.2176, 0.1833, 0.0127], ["Ca", "4e", 0.2556, 0.0583, 0.5115], ["Ca", "4e", 0.2627, 0.5616, 0.5022], ["Ge", "4e", 0.2096, 0.6271, 0.0311], ["Ge", "4e", 0.3185, 0.7409, 0.9205], ["As", "4e", 0.0027, 0.5595, 0.7453], ["As", "4e", 0.03, 0.6862, 0.2238], ["As", "4e", 0.4857, 0.1954, 0.7684], ["As", "4e", 0.4946, 0.0659, 0.2526]], "relaxed_in": "r²SCAN", "starting_structure": "a measured one from the Crystallography Open Database"}, "values": {"host_band_gap_eV": 1.22, "stable_charges": [1, 0], "further_charges_may_be_stable": true, "transition_levels": [{"charges": "+1/0", "above_valence_band_eV": null, "below_conduction_band_eV": null}]}, "ground_state": {"method": "r²SCAN", "program": "our DFT code", "energy_above_hull_meV_per_atom": 0, "magnetic_order": "none"}, "notes_on_the_results": {"notes": ["Charges from +1 to −1 were calculated, in a supercell of 108 atoms whose images lie 12.1 Å apart. There, at one mean-value k-point, away from Γ, VASP relaxed twelve defect structures with PBEsol, and then, with r²SCAN, the best at each charge that the defect held. A relaxation stops, often at its first step in the second functional, once it is predicted to gain under 4 meV more in the first or 8 meV in the second, and that gain is counted. One that runs out of steps may have up to 50 meV left. The size correction (after Kumagai and Oba) uses a static permittivity of 16.3 to 17.7 by axis. Of three sites it is on the one that is lowest at a charge of +1, by 0.40 and 0.43 eV in PBEsol. Its other charges were started only there, and on another site its levels may differ. Of the four sites that As has, only three were calculated.", "VASP then ran HSE06 on two of the defect's structures and on the perfect cell, with the atoms held. Those are the states that were stable in r²SCAN or might become so, and the hybrid hasn't tested any other charge. The valence-band top is the perfect cell's highest level, moved by r²SCAN's step from its k-point to the true top, and the gap of 1.2 eV is HSE06's by our DFT code.", "As the Fermi level rises through the gap, the defect's charge goes from +1 to 0. (+1/0) isn't settled: at a charge of 0, the search for a trapped electron found only one that has at most a quarter of its orbital on any one atom, and whose depth this method can't give. Whatever that state's energy, the charges +1 and −1 cross 1.21 eV above the valence-band top and 0.01 eV below the conduction-band bottom, so the donor level is at least that deep. It isn't known whether the defect can turn negative.", "Counting from the valence-band top, the study from r²SCAN's energies, in the same gap, has (+1/−1) unsettled at 1.12 eV. Not all of that study's levels are settled.", "At a charge of +1, it has 1 Ge at 2.66 Å and 5 Ca at 3.11 to 3.21 Å, where As had 1 Ge at 2.40 Å and 5 Ca at 2.97 to 3.04 Å.", "The remaining notes are on the crystal's structure and ground state.", "At its size, the gap in r²SCAN is typically 20 to 40% too narrow, by our tests, and can be under half the real one."], "on_the_method": {"known_error": "Twenty donors' levels were 0.13 eV from measured ones on average, but the eight deeper than 0.1 eV were 0.3 off and the worst 1.2."}}, "run_times": {"this_property": ["Our DFT code, r²SCAN single point (36 atoms, 12 k-points): 30 s on 4 vCPUs (AMD EPYC).", "Our DFT code, HSE06 single point with band energies (36 atoms, 10 k-points, bands at 2 k-points): 5.3 min on 32 vCPUs (Intel Xeon).", "Our DFT code, r²SCAN single point with band energies (36 atoms, 24 k-points, bands at 4 k-points): 18 s on 16 vCPUs (AMD EPYC).", "Our DFT code, r²SCAN DFPT Γ-point phonons, permittivity and Born charges with their ground state (36 atoms, 24 k-points, 50-point k-mesh for the density and further k-points of its own for the field's response): 17 min on 16 vCPUs (Intel Xeon).", "pydefect, finite-size charge corrections, 29 runs: 2 to 7 s each on 4 vCPUs, summing to 89 s.", "Its runs, timed or not, include those on the perfect crystal, and the semilocal search for the defect's structures."]}}